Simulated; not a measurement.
{"formula": "Ba2LaGaSe5", "space_group": "Cmc2_1", "property": "electric field gradients and quadrupole couplings", "method": {"name": "r²SCAN+rVV10", "program": "dft", "known_error": "In our tests on 74 crystals, 83 quadrupole couplings of various elements lay typically 10% from the measured ones, and within 25% four times in five, though small ones can be far off."}, "notes": ["The gradients are for atoms at rest. Vzz is the tensor's principal value of largest size. A coupling is the size of eQVzz/h, for the isotope's tabulated quadrupole moment Q (Stone, IAEA, INDC(NDS)-0833, 2021). A site's number counts its element's sites in the structure's order.", "The remaining notes are on the crystal's structure and ground state.", "The gap in r²SCAN+rVV10 is typically 20 to 30% too narrow, by our tests."], "caution": "Some of these results are doubtful; see the notes after them.", "structure": {"cell": {"a": 4.285, "b": 18.936, "c": 13.461}, "sites": [["Ba", "4a", 0, 0.1187, 0], ["Ba", "4a", 0, 0.1243, 0.3495], ["La", "4a", 0, 0.1984, 0.6552], ["Ga", "4a", 0, 0.4457, 0.2691], ["Se", "4a", 0, 0.0322, 0.6711], ["Se", "4a", 0, 0.2987, 0.006], ["Se", "4a", 0, 0.3201, 0.3156], ["Se", "4a", 0, 0.3503, 0.6738], ["Se", "4a", 0, 0.4957, 0.9228]], "relaxed_in": "r²SCAN+rVV10", "starting_structure": "a guess, made by putting other elements into a known structure and scaling its cell"}, "values": {"sites": {"Ba1": {"Vzz_1e21_V_per_m2": 3.67, "asymmetry": 0.97, "isotope": "137Ba", "quadrupole_coupling_size_MHz": 20.9, "highest_NQR_line_MHz": 12.0}, "Ba2": {"Vzz_1e21_V_per_m2": 6.24, "asymmetry": 0.63, "isotope": "137Ba", "quadrupole_coupling_size_MHz": 35.6, "highest_NQR_line_MHz": 18.9}, "La": {"Vzz_1e21_V_per_m2": 1.68, "asymmetry": 0.51, "isotope": "139La", "quadrupole_coupling_size_MHz": 8.39, "highest_NQR_line_MHz": 1.75}, "Ga": {"Vzz_1e21_V_per_m2": -5.3, "asymmetry": 0.1, "Vzz_axis": "at 12° to its shortest bond (to Se)", "isotope": "69Ga", "quadrupole_coupling_size_MHz": 21.9, "highest_NQR_line_MHz": 11.0}, "Se1": {"Vzz_1e21_V_per_m2": 26.6, "asymmetry": 0.79}, "Se2": {"Vzz_1e21_V_per_m2": 1.36, "asymmetry": 0.74}, "Se3": {"Vzz_1e21_V_per_m2": 19.6, "asymmetry": 0.03}, "Se4": {"Vzz_1e21_V_per_m2": 3.14, "asymmetry": 0.9}, "Se5": {"Vzz_1e21_V_per_m2": 26.4, "asymmetry": 0.07}}}, "ground_state": {"method": "r²SCAN+rVV10", "program": "dft", "energy_above_hull_meV_per_atom": 28, "magnetic_order": "none"}, "notes_on_the_results": {"notes": ["Among the atoms of Ga, Vzz lies along 2 different directions.", "By Löwdin's projections, Ga's p orbital along the axis of Vzz holds 0.61 electrons, and the two across it 0.57 each on average. These counts move charge from anions to cations, so they compare only between sites with like neighbours, and to about 0.03 electron. In our tests an imbalance of under 0.2 electron followed the gradient poorly.", "Where the asymmetry is near 1, Vzz's sign and axis say little.", "The remaining notes are on the crystal's structure and ground state.", "The crystal's relaxation moved far from the starting structure.", "The crystal lies 28 meV per atom above another structure of this formula, one from OQMD in space group Pnma."]}, "run_times": {"this_property": ["r²SCAN+rVV10 single point with electric field gradients (18 atoms, 80 k-points): 41 s on 16 vCPUs (Intel Xeon).", "r²SCAN+rVV10 single point (18 atoms, 80 k-points): 66 s on 16 vCPUs (Intel Xeon).", "Together these used 29 vCPU-minutes."]}}